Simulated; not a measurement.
{"formula": "MgZn3Se4", "space_group": "I-42m", "property": "point defect", "of": {"defect": "Se vacancy"}, "method": {"name": "DD-RSH-CAM supercell at one k-point, with the atoms held where r²SCAN left them after a search in PBEsol, and corrected for its size", "program": "VASP 6.6.1, with our DFT code for the band gap and the permittivities, and pydefect 0.10.1 for the correction", "known_error": "Seven anion vacancies' levels were 0.2 eV from measured ones on average."}, "notes": ["The remaining notes are on the crystal's structure and ground state.", "The gap in r²SCAN is typically 20 to 30% too narrow, by our tests."], "caution": "Some of these results are doubtful; see the notes after them.", "values": {"host_band_gap_eV": 3.38, "stable_charges": [2, 0, -1, -2], "transition_levels": [{"charges": "+2/0", "above_valence_band_eV": 2.01, "below_conduction_band_eV": 1.37}, {"charges": "0/-1", "above_valence_band_eV": 3.19, "below_conduction_band_eV": 0.2}, {"charges": "-1/-2", "above_valence_band_eV": 3.34, "below_conduction_band_eV": 0.04}]}, "structure": {"cell": {"a": 5.739, "c": 11.464}, "sites": [["Mg", "2a", 0, 0, 0], ["Zn", "2b", 0, 0, 0.5], ["Zn", "4d", 0, 0.5, 0.25], ["Se", "8i", 0.2422, 0.2422, 0.3718]], "relaxed_in": "r²SCAN", "starting_structure": "a calculated one from the Alexandria database"}, "ground_state": {"method": "r²SCAN", "program": "our DFT code", "energy_above_hull_meV_per_atom": 11, "magnetic_order": "none"}, "notes_on_the_results": {"notes": ["Charges from +2 to −2 were calculated, in a supercell of 48 atoms whose images lie 10.7 Å apart. There, at one mean-value k-point, away from Γ, VASP relaxed 13 defect structures with PBEsol, and then, with r²SCAN, the best at each charge that the defect held. A relaxation stops, often at its first step in the second functional, once it is predicted to gain under 4 meV more in the first or 8 meV in the second, and that gain is counted. One that runs out of steps may have up to 50 meV left. The size correction (after Kumagai and Oba) uses a static permittivity of 8.7.", "VASP then ran DD-RSH-CAM on five of the defect's structures and on the perfect cell, with the atoms held. Those are the states that were stable in r²SCAN or might become so, and the hybrid hasn't tested any other charge. The valence-band top is the perfect cell's highest level, moved by r²SCAN's step from its k-point to the true top, and the gap of 3.4 eV is DD-RSH-CAM's by our DFT code. DD-RSH-CAM's share of exact exchange falls from 100% at short range to 17% at long range, which is the inverse of the crystal's electronic permittivity, and is half way between at 0.4 Å.", "As the Fermi level rises through the gap, the defect's charge goes from +2 to 0, then −1, then −2. (+2/0) lies 2.01 eV above the valence-band top and 1.37 eV below the conduction-band bottom. It takes more than one electron at once (negative U), and there the charge +1 lies 0.25 eV higher. (0/−1) lies 3.19 eV above the valence-band top and 0.20 eV below the conduction-band bottom. (−1/−2) lies 3.34 eV above the valence-band top and 0.04 eV below the conduction-band bottom.", "Counting from the valence-band top, the study from r²SCAN's energies, in HSE06's gap of 2.7 eV, has (+2/0) at 1.57 eV; (0/−1) at 2.55 eV. That puts (+2/0) 1.10 eV and (0/−1) 0.13 eV below HSE06's conduction-band bottom.", "At a charge of +2, its 3 nearest Zn (at first 2.46 Å away) move about 0.6 Å outwards, and its nearest Mg (at first 2.56 Å away) moves about 0.55 Å outwards. At a charge of 0, its 3 nearest Zn (at first 2.46 Å away) move by up to 0.1 Å outwards and 0.7 Å inwards, and its nearest Mg (at first 2.56 Å away) moves about 0.5 Å inwards. At a charge of −1, with one unpaired electron and 52% of the atoms' spin on three Zn, its 3 nearest Zn (at first 2.46 Å away) move by 0.3 to 0.6 Å inwards, and its nearest Mg (at first 2.56 Å away) moves about 0.5 Å inwards. At a charge of −2, its 3 nearest Zn (at first 2.46 Å away) move about 0.55 Å inwards, and its nearest Mg (at first 2.56 Å away) moves about 0.45 Å inwards.", "That near the conduction-band bottom, and at so high a charge, (−1/−2) may not lie in the gap at all, given the error of the correction for the cell's size.", "The charge −1 is stable by only 0.07 eV, which is within this method's error, so it may not be stable at all."]}, "run_times": {"this_property": ["Our DFT code, r²SCAN DFPT permittivity and Born charges with their ground state (8 atoms, 75 k-points, further k-points of its own for the field's response): 36 s on 4 vCPUs (AMD EPYC 9R45).", "Our DFT code, RPA@r²SCAN dielectric matrix at one q-point with its ground state (8 atoms, 4 k-points, 788 empty bands, 150 eV screening cutoff): 10 s on 16 vCPUs (AMD EPYC).", "Our DFT code, DD-RSH-CAM single point (8 atoms, 75 k-points): 35 s on 16 vCPUs (Intel Xeon).", "Our DFT code, DD-RSH-CAM's screened stand-in single point with band energies (8 atoms, 75 k-points, bands at 1 k-point): 54 s on 16 vCPUs (AMD EPYC).", "Our DFT code, r²SCAN single point (8 atoms, 75 k-points): 8 s on 4 vCPUs (Intel Xeon 6975P-C).", "Our DFT code, HSE06 single point with band energies (8 atoms, 75 k-points, bands at 1 k-point): 45 s on 16 vCPUs (Intel Xeon).", "Our DFT code, r²SCAN single point with band energies (8 atoms, 5×5×5 k-mesh, bands at 4 k-points): 6 s on 4 vCPUs (Intel Xeon 6975P-C).", "Our DFT code, r²SCAN DFPT Γ-point phonons, permittivity and Born charges with their ground state (8 atoms, 75 k-points, further k-points of its own for the field's response): 2.3 min on 4 vCPUs (Intel Xeon Platinum 8488C).", "pydefect, finite-size charge corrections, 18 runs: 2 to 3 s each on 4 vCPUs, summing to 38 s.", "Its runs, timed or not, include those on the perfect crystal, and the semilocal search for the defect's structures."]}}